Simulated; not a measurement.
{"material": "A free film of monoclinic (P2₁/c) HfO2 with (-101) faces, 8 layers of cations thick, at its crystal's own lattice, with 3 × (HF taken up) on each face of the cell", "series": ["A free film of monoclinic (P2₁/c) HfO2 with (-101) faces, 8 layers of cations thick, at its crystal's own lattice, with both faces ended alike. What changes is the ending.", "A free film of HfO2 with faces that come from the fluorite cube's {110}, 8 layers of cations thick, at its crystal's own lattice, with 3 × (HF taken up) on each face of the cell. What changes is the phase and its face.", "A free film of monoclinic (P2₁/c) HfO2 with (-101) faces, 8 layers of cations thick, at its crystal's own lattice, with n × (HF taken up) on each face of the cell. What changes is the number n.", "A free film of a compound in the phase monoclinic (P2₁/c) with (-101) faces, 8 layers of cations thick, at its crystal's own lattice, with 3 × (HF taken up) on each face of the cell. What changes is the compound."], "method": "Plane-wave PAW DFT in VASP 6.6.1, with static nuclei and a 600 eV cutoff, on a neutral periodic film of Hf16O32F6H6 with 14 Å of vacuum and a dipole correction. It was cut from the crystal's r²SCAN+rVV10 structure (indexed on a cell of 5.087, 5.183 and 5.249 Å at 90.0°, 99.3° and 90.0°), with a face of 5.183 × 6.693 Å at 90.0°. Energies are on a 2×1 k-mesh that is shifted off Γ. Levels are on a 2×2 one with Γ, which can miss a band's edge, and so are HSE06's energies, as differences from r²SCAN+rVV10's. One-shot HSE06 is HSE06's energy and levels on r²SCAN+rVV10's orbitals, without self-consistency. There is no vibrational energy, substrate or electrode. The learned potential PET-MAD, with an electrostatic term of ours, relaxed 745 arrangements of a face on 2 cuts of the crystal, with the inside held, and then 60 whole films. It also relaxed 1 start made from the forms that like films take at another thickness or strain, in a smaller cell or in a like compound. With steps from PET-MAD, r²SCAN+rVV10 relaxed 5 structures, and this is the lowest that keeps the phase. The others ended +0.05, +0.09, +0.10 and +0.12 eV from it. No larger cell was searched, and no other phase unless this film or a like one fell into it. Every atom was free, with no symmetry. The other functionals' values are single points on that structure and on its crystal's. By our own marks, a film keeps its phase if at most a twentieth of its middle layers' bonds break, as few are new, and as vectors they lie within 0.42 Å of the crystal's on average. A bond that moves by over 1.2 Å counts as broken.", "known_errors": ["We have no measured energy for this sort of ending.", "The crystals' ionisation energies in HSE06, one-shot or self-consistent, against 9 from photoemission on oxides and GaN: 7% off on average (our mark is 10%), and 3 are too large in size; the changes between them are 71% off (mark 50%), and 24 of 27 go the right way. This missed our marks.", "A search with twice the effort, from another seed, found a lower form, by over 0.02 J/m², in 3 of 34 films with an ending or moved ions that keep their phase. The largest gain was 0.09 J/m², or 8% of their mean surface energy.", "The records give the forms so found, but a film with no such start may have missed as much.", "With hydrogen on the faces, the levels depend on which of several nearly tied arrangements is lowest. In 33 of our first 94 watered films with several forms, those within 0.1 eV of each other differed by over 0.5 eV in the vacuum's step, and by up to 1.9 eV, or 30% of an ionisation energy.", "In PBEsol, Quantum ESPRESSO's energies for each area differ from VASP's by 1.1% on average, in 82 of our bare films.", "On average over the 348 of our bare HfO2 films that had both, one-shot HSE06 differs from self-consistent HSE06 by 0.3% in the energy for each area, +0.05 eV (+0.6%) in the ionisation energy and +0.13 eV (+2.5%) in the gap.", "Another code, our DFT code, with its own PAW files, puts the polar, antipolar and tetragonal crystals' r²SCAN+rVV10 energies over the monoclinic's within 2.1 meV per cation of VASP's, and within 3.5%."], "thickness_at_the_crystal's_density_nm": 1.57, "r²SCAN+rVV10_phase": "Of the 78 bonds that its middle has as cut, it has broken 0, and it has made 0 new. As vectors they lie 0.02 Å from the crystal's. The coordination there is 6.8. So it keeps its phase.", "energies": {"about": "The film's energy over that of its crystal and the gases, for the area of its two faces, so it's their mean. The cell takes up 6 HF, as free molecules at 0 K.", "surface_energy_J_per_m2": {"r²SCAN+rVV10": -0.964, "r²SCAN": -1.055, "PBEsol": -0.974, "LDA": -1.219, "one-shot HSE06": -0.92}, "the_compound's_usual_phase": "monoclinic (P2₁/c)", "the_film's_energy_over_that_phase's_crystal_and_the_gases_meV_per_cation": {"r²SCAN+rVV10": -260.8, "r²SCAN": -285.4, "PBEsol": -263.5, "LDA": -330.0, "one-shot HSE06": -249.0}, "coverage": "8.65 × (HF taken up) per nm²", "energy_of_the_change_from_the_bare_film_eV": {"for": "each (HF taken up)", "r²SCAN+rVV10": -2.031, "r²SCAN": -1.927, "PBEsol": -1.782, "LDA": -2.117, "one-shot HSE06": -1.727, "methods_agree_on_the_sign": "yes"}}, "r²SCAN+rVV10_stress": {"about": "The film's stress beyond its crystal's, as the mean of its two faces. It's positive where a face would shrink, and x is along the cell's first axis.", "surface_stress_N_per_m": {"xx": 1.68, "yy": -0.25, "xy": 0.0}}, "levels_eV": {"the_top's_vacuum_over_the_bottom's": {"r²SCAN+rVV10": 0.0, "r²SCAN": 0.0, "PBEsol": 0.0, "LDA": 0.0}, "about_the_edges": "Against the vacuum beside each face. The film's own edges are its last filled and first empty levels, wherever in the film they lie. The crystal's edges are those of the bulk, placed by the mean potential at the middle layers' cations, so they leave out surface states and confinement.", "the_film's_own_edges": {"r²SCAN+rVV10": {"top": {"ionisation_energy": 8.05, "electron_affinity": 3.39}, "bottom": {"ionisation_energy": 8.05, "electron_affinity": 3.39}, "gap": 4.66}, "one-shot HSE06": {"top": {"ionisation_energy": 8.79, "electron_affinity": 2.91}, "bottom": {"ionisation_energy": 8.79, "electron_affinity": 2.91}, "gap": 5.87}}, "the_crystal's_edges": {"r²SCAN+rVV10": {"top": {"ionisation_energy": 8.01, "electron_affinity": 3.46}, "bottom": {"ionisation_energy": 8.02, "electron_affinity": 3.46}, "gap": 4.55}, "one-shot HSE06": {"top": {"ionisation_energy": 8.75, "electron_affinity": 3.0}, "bottom": {"ionisation_energy": 8.75, "electron_affinity": 3.0}, "gap": 5.76}}, "change_in_the_crystal's_ionisation_energy_from_the_bare_film_as_the_faces'_mean": {"r²SCAN+rVV10": 0.97, "one-shot HSE06": 0.97, "methods_agree_on_the_sign": "yes"}}, "r²SCAN+rVV10_structure": {"about": "Coordinations are Hoppe's effective ones, with their weighted bond lengths. An anion's charge is Bader's, with its hydrogens'. A face's anions are those down to 1.2 Å under its outer layer of cations.", "space_group_within_0.05_A": "P2_1", "its_cut_leaves_two_like_faces": true, "the_crystal": {"coordination": 6.8, "bond_A": 2.125, "bader_charge_e": 2.65, "anions": ["4 O on 3 cations at 2.08 Å, -1.30 e", "4 O on 4 cations at 2.19 Å, -1.35 e"]}, "layers_of_cations_from_the_top": {"coordination": [6.6, 6.7, 6.8, 6.8, 6.8, 6.8, 6.7, 6.6], "bond_A": [2.098, 2.129, 2.126, 2.125, 2.125, 2.125, 2.129, 2.097], "bader_charge_e": [2.71, 2.66, 2.65, 2.65, 2.65, 2.65, 2.66, 2.71]}, "spacings_between_them_A": [1.959, 1.987, 1.964, 1.968, 1.965, 1.987, 1.959], "their_changes_from_the_crystal's_percent": [-0.5, 0.9, -0.2, 0.0, -0.2, 0.9, -0.5], "each_face's_anions_and_any_foreign_ones_inside": {"top": ["2 F on 1 cation at 2.00 Å, -0.74 e", "1 F on 2 cations at 2.12 Å, -0.75 e", "3 O on 3 cations at 2.09 Å, -1.30 e", "1 OH on 3 cations at 2.24 Å, -0.66 e", "1 OH2 on 1 cation at 2.22 Å, +0.05 e"], "bottom": ["2 F on 1 cation at 2.00 Å, -0.74 e", "1 F on 2 cations at 2.12 Å, -0.75 e", "3 O on 3 cations at 2.09 Å, -1.30 e", "1 OH on 3 cations at 2.24 Å, -0.66 e", "1 OH2 on 1 cation at 2.22 Å, +0.05 e"]}, "cell_A": [[5.183, 0.0, 0.0], [0.0, 6.693, 0.0], [0.0, 0.0, 31.8]], "fractional_positions": {"F": "0.7525 0.1315 0.7793; 0.3232 0.6302 0.7509; 0.8502 0.7923 0.7450; 0.3504 0.7230 0.2550; 0.8237 0.8852 0.2491; 0.2523 0.3842 0.2207", "H": "0.4414 0.0742 0.7759; 0.3061 0.8673 0.7717; 0.6261 0.4398 0.7453; 0.1262 0.0752 0.2547; 0.8060 0.6479 0.2283; 0.9414 0.4411 0.2241", "O": "0.2707 0.0112 0.7726; 0.7474 0.4010 0.7234; 0.2097 0.3117 0.7063; 0.1667 0.8929 0.6890; 0.6706 0.0639 0.6844; 0.7457 0.6436 0.6596; 0.2656 0.5768 0.6493; 0.3440 0.1563 0.6250; 0.8393 0.3208 0.6221; 0.7578 0.9033 0.5971; 0.2404 0.8341 0.5888; 0.1563 0.4172 0.5634; 0.6561 0.5791 0.5602; 0.7391 0.1631 0.5353; 0.2562 0.0926 0.5266; 0.3393 0.6768 0.5016; 0.8394 0.8383 0.4984; 0.7561 0.4224 0.4734; 0.2391 0.3519 0.4646; 0.1560 0.9358 0.4398; 0.6564 0.0978 0.4365; 0.7404 0.6809 0.4112; 0.2578 0.6118 0.4028; 0.3392 0.1943 0.3779; 0.8441 0.3588 0.3750; 0.7657 0.9383 0.3507; 0.2460 0.8713 0.3404; 0.1706 0.4512 0.3156; 0.6669 0.6222 0.3109; 0.7097 0.2035 0.2937; 0.2476 0.1142 0.2766; 0.7706 0.5041 0.2274", "Hf": "0.9625 0.0957 0.7275; 0.0532 0.6024 0.7061; 0.5344 0.3457 0.6636; 0.4619 0.8700 0.6468; 0.9563 0.6098 0.6011; 0.0388 0.1275 0.5844; 0.5383 0.8690 0.5396; 0.4565 0.3867 0.5223; 0.9564 0.1283 0.4777; 0.0383 0.6460 0.4604; 0.5388 0.3876 0.4156; 0.4563 0.9052 0.3989; 0.9619 0.6451 0.3532; 0.0345 0.1694 0.3364; 0.5534 0.9128 0.2939; 0.4626 0.4195 0.2725"}}, "run_times": ["a crystal's r²SCAN+rVV10 relaxation in VASP, with steps from PET-MAD (12 atoms): 473 s on 16 vCPUs (AMD EPYC).", "a search of the faces with the learned potential PET-MAD, 7 runs (48 to 60 atoms): 101 to 397 s each on 16 vCPUs (AMD EPYC, Intel Xeon).", "a film's r²SCAN+rVV10 relaxation in VASP, with steps from PET-MAD, 6 runs (48 to 60 atoms): 478 to 974 s each on 16 vCPUs (AMD EPYC, Intel Xeon).", "relaxations with the learned potential PET-MAD, 5 runs (48 to 60 atoms): 26 to 50 s each on 8 vCPUs (AMD EPYC).", "a film's single points in VASP, in r²SCAN+rVV10, r²SCAN, PBEsol and the LDA, with Bader's charges by critic2, 2 runs (48 to 60 atoms): 663 to 849 s each on 16 vCPUs (AMD EPYC, Intel Xeon).", "a film's one-shot HSE06 single point in VASP, after one in r²SCAN+rVV10, 2 runs (48 to 60 atoms): 652 to 892 s each on 16 vCPUs (AMD EPYC, Intel Xeon).", "a crystal's single points in VASP, in r²SCAN+rVV10, r²SCAN, PBEsol and the LDA, with Bader's charges by critic2 (12 atoms): 165 s on 8 vCPUs (Intel Xeon).", "a crystal's one-shot HSE06 single point in VASP, after one in r²SCAN+rVV10, 2 runs (12 atoms): 103 to 135 s each on 8 vCPUs (AMD EPYC, Intel Xeon).", "a crystal's single points in VASP, in r²SCAN+rVV10, r²SCAN, PBEsol and the LDA, with Bader's charges by critic2 (12 atoms): 176 s on 16 vCPUs (AMD EPYC).", "a film's HSE06 single point in VASP, after one in r²SCAN+rVV10 (48 atoms): 3,932 s on 32 vCPUs (AMD EPYC).", "a crystal's HSE06 single point in VASP, after one in r²SCAN+rVV10 (12 atoms): 998 s on 16 vCPUs (AMD EPYC).", "a molecule's r²SCAN+rVV10 relaxation in VASP, and its single points in the other functionals (2 atoms): 496 s on 16 vCPUs (AMD EPYC)."]}